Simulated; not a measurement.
{"material": "amorphous SiO₂/largely crystalline HfO₂ with an oxide layer of 50% Al and 50% In", "family": "dipole layers between amorphous silica and largely crystalline hafnia", "design": {"dopant": "Al", "codopant": "In", "share": 50}, "added_cations_1e14_per_cm2": {"Al": 3.63, "In": 3.63}, "method": "Learned potentials made this structure. NEP89 quenched the two films, and PET-MAD relaxed them, and then, with every mass set to 25 u, melted the middle of the stack at 5000 K, held it at 3200 K for 4.5 ps, cooled it to 1400 K in 9 ps and then to 100 K, and relaxed it. r²SCAN at 500 eV (PAW, Γ point, dipole correction) then relaxed it for up to 12 steps, towards 0.12 eV/Å. Atoms tagged 0 stayed where the potentials put them, and those tagged 2 moved as one body. The undoped stacks' and crystalline oxides' values were calculated beforehand in the DFT code, with the same PAW files. A threshold shift is the vacuum step of a blank, which is the same stack with a layer of HfO₂, less this stack's.", "check_against_measurements": "This method missed its check: for six elements, differences between mean shifts were 0.32 V off, where 0.25 was allowed and predicting no change gives 0.44. That supports a large change's direction, and not its size. The other quantities are unchecked. Measured with Al alone, in other stacks: +40 mV for each 10¹⁴/cm² (Suarez-Segovia et al., IEEE Electron Device Letters), and +0.12 V for 0.56 nm of its oxide (Zheng et al., IEEE Transactions on Electron Devices, 2022). No measured shift was compared for In.", "limits": "There is no silicon channel, gate metal or fixed charge, and the layer was put at the interface by hand. The potentials have no explicit long-range electrostatics. PET-MAD's energies favour large dipoles more than r²SCAN's do, so it probably exaggerates differences between layers. The slab's free faces can set its gap. The melt's height is fixed by an assumed volume for each oxide, which the added thickness mostly repeats.", "note": "This is one small glass. Its step scatters from glass to glass by 0.6 to 1.2 V, depending on the layer, so only the mean of many is a prediction. A state's shares are as the DFT code divides it among the atoms, and another division would give other shares.", "zero_of_the_shifts": "The blank only adds HfO₂ to HfO₂, which should shift nothing, yet its vacuum step lies 0.26 ± 0.05 V from that of the stack with no layer, for an unknown cause. So the zero of these shifts is unsure by about that much, and those from the blank were mostly more negative than the measured ones.", "threshold_shift_of_all_cells_V": {"mean": 0.037, "standard_error": 0.075, "cells": 128, "mean_from_the_stack_with_no_layer": 0.302}, "r2SCAN": {"vacuum_step_hafnia_less_silica_eV": -1.353, "slab_gap_eV": 3.616, "highest_filled_state_shares": {"Si": 0.0, "O": 0.94, "Hf": 0.04, "Al": 0.01, "In": 0.01}, "lowest_empty_state_shares": {"Si": 0.03, "O": 0.55, "Hf": 0.08, "Al": 0.03, "In": 0.32}, "threshold_shift_V": -0.066, "largest_force_left_eV_per_angstrom": 0.089, "dopants": {"Al": {"effective_coordination_number": 4.36, "oxygen_bond_angstrom": 1.792, "share_of_its_oxygens_on_Si": 0.31, "share_of_its_oxygens_on_Hf": 0.69}, "In": {"effective_coordination_number": 4.84, "oxygen_bond_angstrom": 2.137, "share_of_its_oxygens_on_Si": 0.53, "share_of_its_oxygens_on_Hf": 0.47}}, "Si_O_Si_bridges": 41, "oxygens_on_one_Si": 14, "O_O_bonds": 0}, "structure_from_the_learned_potentials": {"cell_angstrom": [10.5, 10.5, 29.0], "elements": "Si O O Si Si Si Si O O Si Si O Si O O O O O O Si O O Si O O O O Si O Si O Si O O O O O O Si O O O Si O Si O Si Si O Si O Si Si O O Si O O O O O O O Si O Si O O O O O O O O O Hf Hf Hf O O O Hf O Hf O Hf O Hf Hf Hf O O O Hf O O Hf Hf O O Hf Hf O O O Hf O O Hf O O Hf O O O O O Hf Hf O O Hf O O Hf O O Hf Hf O O O O O O O O O O O Hf O O O Al In Al O O O O In Al O O O In In O O Al O O O", "tags": "00011000001101010111011001100101111101110100111110001101111001001010101012121222221222212211211211212121112211121121212211221222211121121121112211111111111111111111", "positions_angstrom": [[0.76, 0.581, 5.978], [4.452, 4.374, 8.144], [8.65, 3.185, 6.867], [4.186, 5.816, 11.191], [9.918, 5.564, 10.241], [4.683, 7.5, 6.677], [5.706, 1.906, 6.07], [0.191, 9.733, 6.684], [2.17, 0.05, 5.325], [8.631, 1.666, 6.278], [7.116, 6.432, 10.859], [4.202, 7.279, 10.48], [9.533, 9.768, 7.827], [3.068, 3.722, 15.401], [4.379, 6.017, 6.064], [0.665, 5.239, 11.229], [1.183, 1.844, 6.903], [3.852, 1.745, 13.355], [8.51, 5.585, 11.075], [0.045, 10.283, 12.79], [5.341, 3.475, 5.806], [4.753, 9.812, 9.606], [6.516, 4.617, 15.042], [3.704, 10.429, 7.58], [3.813, 7.754, 8.033], [3.714, 9.628, 13.686], [10.355, 7.13, 9.794], [9.352, 4.511, 7.471], [2.787, 3.875, 6.167], [1.455, 5.678, 12.596], [4.206, 8.718, 5.687], [1.507, 4.052, 15.035], [1.464, 0.616, 12.837], [6.262, 6.196, 14.527], [7.997, 4.09, 15.195], [6.562, 1.456, 13.318], [7.197, 1.58, 5.528], [7.316, 9.624, 14.107], [3.59, 3.47, 9.227], [7.277, 7.792, 11.693], [8.646, 0.603, 7.52], [3.68, 4.421, 10.52], [1.56, 3.396, 7.114], [2.054, 3.38, 8.66], [3.722, 8.462, 9.491], [0.81, 6.878, 13.463], [0.523, 8.622, 10.132], [5.263, 2.04, 14.133], [2.136, 8.715, 9.849], [7.62, 7.162, 7.826], [9.89, 1.242, 5.285], [4.726, 0.668, 8.61], [7.882, 0.616, 13.728], [3.053, 5.972, 12.366], [8.622, 8.436, 7.823], [2.843, 0.484, 13.7], [7.035, 6.771, 9.277], [4.069, 1.916, 9.507], [5.807, 5.602, 11.423], [9.582, 4.357, 9.067], [0.354, 4.46, 6.835], [0.185, 9.143, 11.634], [4.675, 0.869, 5.35], [4.265, 4.461, 6.519], [2.526, 0.545, 15.361], [3.661, 10.243, 5.955], [10.292, 9.761, 9.237], [8.454, 5.859, 7.242], [8.894, 7.588, 15.15], [5.608, 1.663, 7.687], [10.353, 9.561, 14.196], [6.298, 7.531, 6.939], [1.668, 2.932, 18.071], [6.521, 1.509, 23.713], [3.701, 7.301, 15.573], [5.083, 1.508, 22.187], [5.954, 1.459, 18.361], [10.338, 5.003, 22.183], [6.195, 10.257, 21.9], [8.966, 5.002, 23.651], [3.669, 6.763, 21.708], [10.333, 1.507, 22.184], [4.448, 10.178, 17.911], [5.08, 8.509, 22.193], [3.667, 10.261, 21.705], [7.668, 10.256, 23.285], [8.927, 3.248, 21.7], [3.426, 6.733, 19.565], [7.671, 6.755, 23.286], [7.672, 3.252, 23.283], [4.783, 8.511, 20.028], [6.012, 8.412, 16.271], [3.71, 8.513, 23.665], [0.698, 5.038, 18.318], [7.669, 4.98, 19.835], [8.921, 6.758, 21.701], [3.238, 10.236, 19.618], [8.72, 10.34, 19.428], [1.269, 8.508, 23.712], [10.166, 4.922, 20.072], [2.418, 6.758, 23.29], [8.685, 3.158, 19.481], [6.204, 3.256, 21.892], [10.101, 1.503, 20.14], [2.275, 8.456, 19.69], [3.265, 3.153, 19.663], [0.954, 3.255, 21.892], [6.527, 5.004, 23.713], [2.918, 2.156, 16.486], [9.137, 0.669, 12.661], [4.786, 6.798, 18.027], [2.42, 3.255, 23.286], [6.974, 3.193, 18.087], [10.103, 8.6, 20.024], [0.947, 6.757, 21.899], [2.112, 6.716, 17.942], [0.945, 10.258, 21.899], [8.703, 6.834, 19.614], [2.416, 10.259, 23.289], [8.962, 8.507, 23.656], [7.087, 10.302, 17.854], [6.066, 8.53, 18.44], [3.711, 1.508, 23.662], [3.676, 3.254, 21.704], [6.196, 5.067, 18.478], [6.196, 6.758, 21.902], [1.274, 5.005, 23.712], [10.332, 8.508, 22.185], [5.087, 5.005, 22.188], [2.314, 4.95, 19.668], [7.243, 6.81, 18.148], [10.093, 6.739, 18.185], [8.918, 10.258, 21.698], [4.822, 4.942, 19.962], [4.789, 1.422, 20.021], [6.522, 8.507, 23.715], [2.214, 1.482, 20.002], [7.562, 8.64, 19.805], [1.269, 1.511, 23.714], [7.465, 1.442, 19.79], [0.736, 8.496, 18.204], [1.572, 10.456, 18.195], [3.715, 5.006, 23.657], [8.961, 1.502, 23.658], [0.75, 1.466, 18.753], [9.218, 2.709, 16.181], [2.177, 6.802, 16.174], [5.035, 1.394, 15.667], [1.048, 8.121, 16.107], [8.387, 1.03, 15.243], [0.754, 2.722, 15.556], [8.271, 9.49, 16.058], [5.281, 6.75, 16.064], [9.484, 9.383, 17.704], [1.179, 5.33, 16.013], [5.551, 3.631, 14.205], [4.311, 9.6, 15.662], [7.509, 7.598, 13.639], [9.558, 1.518, 17.936], [9.552, 4.035, 17.798], [0.062, 7.912, 14.654], [1.292, 4.333, 13.492], [4.278, 2.745, 17.932], [5.713, 5.009, 16.46]]}, "structure_after_r2SCAN": {"cell_angstrom": [10.5, 10.5, 29.0], "elements": "Si O O Si Si Si Si O O Si Si O Si O O O O O O Si O O Si O O O O Si O Si O Si O O O O O O Si O O O Si O Si O Si Si O Si O Si Si O O Si O O O O O O O Si O Si O O O O O O O O O Hf Hf Hf O O O Hf O Hf O Hf O Hf Hf Hf O O O Hf O O Hf Hf O O Hf Hf O O O Hf O O Hf O O Hf O O O O O Hf Hf O O Hf O O Hf O O Hf Hf O O O O O O O O O O O Hf O O O Al In Al O O O O In Al O O O In In O O Al O O O", "tags": "00011000001101010111011001100101111101110100111110001101111001001010101012121222221222212211211211212121112211121121212211221222211121121121112211111111111111111111", "positions_angstrom": [[0.76, 0.581, 5.978], [4.452, 4.374, 8.144], [8.65, 3.185, 6.867], [4.26, 5.791, 11.159], [9.997, 5.477, 10.258], [4.683, 7.5, 6.677], [5.706, 1.906, 6.07], [0.191, 9.733, 6.684], [2.17, 0.05, 5.325], [8.631, 1.666, 6.278], [7.195, 6.395, 10.88], [4.26, 7.264, 10.468], [9.533, 9.768, 7.827], [3.436, 3.251, 15.363], [4.379, 6.017, 6.064], [0.718, 5.034, 11.242], [1.183, 1.844, 6.903], [4.174, 1.238, 13.387], [8.593, 5.546, 11.097], [0.334, 9.885, 12.889], [5.341, 3.475, 5.806], [4.793, 9.804, 9.588], [6.893, 4.119, 14.995], [3.704, 10.429, 7.58], [3.813, 7.754, 8.033], [4.054, 9.114, 13.727], [10.481, 6.998, 9.752], [9.352, 4.511, 7.471], [2.787, 3.875, 6.167], [1.607, 5.378, 12.576], [4.206, 8.718, 5.687], [1.883, 3.586, 14.944], [1.802, 0.116, 12.908], [6.618, 5.694, 14.506], [8.376, 3.601, 15.122], [6.88, 0.989, 13.317], [7.197, 1.58, 5.528], [7.647, 9.216, 14.229], [3.593, 3.458, 9.217], [7.36, 7.664, 11.844], [8.646, 0.603, 7.52], [3.709, 4.401, 10.506], [1.56, 3.396, 7.114], [2.054, 3.38, 8.66], [3.768, 8.453, 9.489], [0.877, 6.437, 13.525], [0.588, 8.51, 10.093], [5.592, 1.561, 14.134], [2.184, 8.704, 9.808], [7.62, 7.162, 7.826], [9.89, 1.242, 5.285], [4.726, 0.668, 8.61], [8.192, 0.202, 13.815], [3.136, 5.915, 12.338], [8.622, 8.436, 7.823], [3.183, -0.029, 13.758], [7.104, 6.806, 9.314], [4.06, 1.906, 9.498], [5.871, 5.542, 11.364], [9.582, 4.357, 9.067], [0.354, 4.46, 6.835], [0.31, 8.841, 11.65], [4.675, 0.869, 5.35], [4.265, 4.461, 6.519], [2.885, 0.044, 15.419], [3.661, 10.243, 5.955], [10.299, 9.664, 9.25], [8.454, 5.859, 7.242], [9.172, 7.174, 15.263], [5.608, 1.663, 7.687], [10.664, 9.124, 14.287], [6.298, 7.531, 6.939], [2.061, 2.352, 18.048], [6.939, 0.856, 23.728], [4.056, 6.758, 15.585], [5.501, 0.855, 22.203], [6.365, 0.874, 18.391], [10.756, 4.35, 22.198], [6.613, 9.604, 21.916], [9.384, 4.349, 23.667], [4.087, 6.11, 21.723], [10.751, 0.855, 22.2], [4.846, 9.576, 17.923], [5.498, 7.856, 22.208], [4.085, 9.608, 21.72], [8.086, 9.604, 23.3], [9.345, 2.595, 21.715], [3.829, 6.126, 19.58], [8.089, 6.103, 23.301], [8.089, 2.6, 23.298], [5.194, 7.874, 20.04], [6.36, 7.838, 16.293], [4.128, 7.86, 23.68], [1.099, 4.455, 18.313], [8.065, 4.366, 19.84], [9.339, 6.105, 21.716], [3.634, 9.644, 19.634], [9.112, 9.729, 19.497], [1.687, 7.855, 23.728], [10.59, 4.215, 20.072], [2.836, 6.105, 23.305], [9.122, 2.557, 19.465], [6.622, 2.603, 21.907], [10.517, 0.827, 20.146], [2.685, 7.844, 19.732], [3.665, 2.565, 19.685], [1.372, 2.603, 21.908], [6.945, 4.351, 23.728], [3.337, 1.688, 16.46], [9.472, 0.318, 12.802], [5.174, 6.182, 18.031], [2.838, 2.603, 23.302], [7.387, 2.59, 18.08], [10.496, 7.968, 20.065], [1.365, 6.105, 21.914], [2.507, 6.134, 17.951], [1.363, 9.606, 21.914], [9.076, 6.226, 19.636], [2.834, 9.606, 23.304], [9.38, 7.855, 23.671], [7.481, 9.709, 17.89], [6.458, 7.913, 18.448], [4.129, 0.855, 23.677], [4.094, 2.601, 21.719], [6.597, 4.452, 18.474], [6.614, 6.106, 21.917], [1.692, 4.352, 23.728], [10.75, 7.856, 22.2], [5.505, 4.352, 22.204], [2.714, 4.354, 19.675], [7.632, 6.204, 18.168], [10.492, 6.15, 18.247], [9.336, 9.606, 21.714], [5.229, 4.307, 19.97], [5.193, 0.795, 20.037], [6.94, 7.854, 23.731], [2.618, 0.898, 20.003], [7.951, 8.025, 19.828], [1.687, 0.858, 23.729], [7.872, 0.85, 19.812], [1.135, 7.905, 18.275], [1.972, 9.84, 18.248], [4.133, 4.354, 23.673], [9.379, 0.85, 23.673], [1.154, 0.867, 18.741], [9.62, 2.271, 16.164], [2.533, 6.275, 16.188], [5.39, 0.912, 15.666], [1.398, 7.591, 16.165], [8.673, 0.625, 15.337], [1.109, 2.262, 15.428], [8.68, 9.096, 16.135], [5.635, 6.187, 16.069], [9.904, 8.852, 17.776], [1.548, 4.814, 15.987], [5.889, 3.149, 14.184], [4.697, 9.054, 15.683], [7.813, 7.203, 13.718], [9.983, 1.045, 17.935], [9.909, 3.548, 17.777], [0.333, 7.474, 14.769], [1.711, 3.974, 13.408], [4.683, 2.175, 17.953], [6.125, 4.46, 16.444]]}, "run_times": ["melt and quench of 2 cells with the learned potential PET-MAD, 64 runs (164 atoms): 1,983 to 5,738 s each on 4 vCPUs (AMD EPYC, Intel Xeon).", "r²SCAN relaxation, 128 runs (164 atoms): 97 to 1,461 s each on 16 vCPUs (AMD EPYC, Intel Xeon).", "HSE06 single point, 4 runs (164 atoms): 412 to 609 s each on 16 vCPUs (AMD EPYC)."]}